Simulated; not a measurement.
{"material": "amorphous Ge₂₉As₂₁Te₄₂Se₈", "nominal_atomic_percent": {"As": 21.0, "Ge": 29.0, "Se": 8.0, "Te": 42.0}, "how_its_cells_were_made": "A learned potential (a NEP) cooled 6 melts of about 100 atoms (starting temperature 1200 K) at 0.7 K/ps, under 0.3 GPa, and another, PET-MAD, annealed them. VASP, in r²SCAN+rVV10 without spin, then relaxed each glass's atoms and volume at 0 K. The melts were cooled under a load, which was chosen to bring six trial glasses near their measured densities. So fast a quench leaves more disorder than a real glass has, and the composition may really crystallise or unmix.", "cell": "Number 1 of 6. One cell's values scatter about the glass's.", "atoms_in_the_cell": {"As": 20, "Ge": 28, "Se": 8, "Te": 41}, "structure": {"method": "A learned potential's quench, last relaxed in r²SCAN+rVV10 by our DFT code.", "cubic_cell_side_angstrom": 14.516, "positions_angstrom": {"As": [[10.09, 1.09, 9.76], [6.26, 12.08, 3.27], [4.87, 4.64, 0.54], [11.85, 0.84, 4.71], [13.84, 7.48, 3.97], [10.95, 13.29, 6.06], [4.44, 5.4, 12.72], [0.79, 7.34, 13.43], [4.77, 7.81, 12.62], [10.12, 9.54, 13.17], [14.02, 0.02, 5.81], [0.72, 7.92, 11.02], [5.98, 7.86, 0.24], [12.88, 7.37, 11.15], [7.87, 2.73, 1.58], [11.35, 2.8, 6.38], [7.11, 0.68, 0.37], [13.87, 5.88, 5.88], [13.2, 12.19, 5.95], [4.03, 2.58, 14.02]], "Ge": [[3.31, 1.97, 10.64], [6.53, 10.68, 10.98], [13.36, 1.59, 11.58], [10.87, 2.63, 13.25], [13.47, 0.19, 8.23], [1.74, 5.27, 6.07], [2.82, 8.7, 13.82], [1.3, 12.42, 2.22], [9.87, 9.26, 2.4], [4.65, 11.79, 8.0], [0.94, 13.98, 9.48], [10.21, 6.49, 5.75], [8.05, 6.59, 14.22], [11.77, 13.66, 2.47], [4.76, 6.92, 4.94], [4.61, 13.54, 4.36], [4.78, 0.9, 1.13], [7.85, 13.69, 2.21], [12.29, 7.9, 8.82], [2.01, 5.24, 12.86], [6.56, 8.42, 7.66], [5.37, 5.14, 8.46], [4.95, 11.37, 1.33], [7.78, 7.19, 5.89], [11.81, 6.37, 0.37], [11.88, 9.62, 11.45], [0.76, 10.37, 11.25], [8.22, 13.94, 6.4]], "Se": [[6.24, 5.21, 6.04], [13.5, 5.94, 2.15], [2.75, 0.7, 8.59], [13.34, 11.32, 12.22], [2.61, 10.8, 12.68], [13.12, 3.5, 13.0], [10.96, 9.85, 9.26], [4.23, 8.4, 6.82]], "Te": [[7.26, 10.81, 8.27], [3.58, 13.29, 0.16], [5.47, 14.13, 6.74], [4.16, 1.48, 3.57], [4.81, 12.73, 10.5], [9.03, 2.27, 7.47], [1.48, 2.68, 6.23], [10.48, 2.47, 1.31], [1.64, 4.33, 10.31], [9.23, 11.6, 5.0], [1.14, 11.41, 8.89], [6.86, 6.84, 9.7], [9.43, 3.79, 11.5], [5.68, 2.83, 9.46], [14.35, 8.29, 7.36], [13.06, 2.57, 9.17], [13.27, 11.51, 3.43], [11.95, 9.14, 0.57], [11.45, 13.32, 9.14], [13.38, 14.38, 0.51], [2.85, 5.72, 3.66], [14.52, 3.68, 4.08], [0.93, 0.07, 12.02], [8.47, 0.88, 4.06], [10.42, 4.25, 4.42], [9.73, 7.03, 12.28], [2.93, 6.28, 8.61], [7.21, 4.1, 13.74], [7.71, 14.44, 10.05], [8.59, 12.33, 11.64], [3.24, 9.4, 1.83], [9.84, 12.52, 0.97], [1.55, 3.26, 0.02], [2.57, 12.0, 4.64], [11.48, 8.68, 4.69], [9.5, 6.43, 1.89], [10.8, 5.88, 8.21], [6.68, 8.13, 3.7], [11.25, 0.17, 12.34], [0.77, 0.54, 2.42], [6.92, 10.29, 14.45]]}}, "density": {"method": "The volume that VASP's r²SCAN+rVV10 gave after the learned potential's quench.", "known_error": "It was about 4% under the measured density in 32 chalcogenide glasses and films.", "g_per_cm3": 5.1}, "thermal_conductivity": {"method": "Calculated by the harmonic theory of Allen and Feldman, in r²SCAN+rVV10 without spin, by our plane-wave PAW DFT code. That relaxed the cell's atoms again at its volume, to 0.003 eV/Å, and found its force constants by perturbation theory, at 300 eV and Γ. They were interpolated to 4×4×4 wavevectors. The long-ranged forces of the Born charges are left out in this cell, where the filled and empty levels at that k-point, which may be a defect's, lie within 0.5 eV, and the levels there are smeared by 0.05 eV. A mode's diffusivity sums its couplings to the others by the heat flux, and we gave that sum's delta function a Gaussian's standard deviation of 0.35 meV, which is four spacings of the lower half of the modes. The modes have Bose–Einstein statistics, and the structure is frozen at every temperature. Anharmonicity, the long free paths of sound waves, any electrons' heat and a film's interfaces are left out.", "known_error": "It usually reads low, and it failed its check on changes. For about 35 chalcogenide glasses and films at room temperature, it gave a median of about 0.75 of the measured value, and 0.6 to 1.15 for eight in ten. Most bulk selenides read about 0.7, as did Ge₂Sb₂Te₅, the best-measured film, while one laboratory's films and two Te-rich glasses mostly read high. It followed the changes among bulk Ge–Ga–Se glasses, but among like tellurides it did worse than assuming none. Other temperatures are unchecked, and many such glasses soften or crystallise below 600 K.", "cautions": ["Some of these results are doubtful; see the notes after them."], "at_300_k_w_per_m_k": 0.142, "along_x_y_and_z_at_300_k_w_per_m_k": [0.158, 0.134, 0.134], "by_temperature_w_per_m_k": {"100 K": 0.132, "150 K": 0.138, "200 K": 0.14, "250 K": 0.141, "300 K": 0.142, "400 K": 0.143, "500 K": 0.143, "600 K": 0.143}, "notes_on_the_results": {"cautions": ["In this cell, some interpolated modes away from Γ are imaginary, and are left out."]}}, "run_times": ["r²SCAN+rVV10 relaxation, perturbation theory and Allen–Feldman sums in our DFT code (97 atoms): 969 s on 16 vCPUs (AMD EPYC)."]}